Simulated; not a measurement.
{"formula": "(NH4)2TiF6", "space_group": "P-3m1", "property": "electric field gradients and quadrupole couplings", "method": {"name": "r²SCAN+rVV10", "program": "dft", "known_error": "In our tests on 74 crystals, 83 quadrupole couplings of various elements lay typically 10% from the measured ones, and within 25% four times in five, though small ones can be far off."}, "notes": ["The gradients are for atoms at rest. Vzz is the tensor's principal value of largest size. A coupling is the size of eQVzz/h, for the isotope's tabulated quadrupole moment Q (Stone, IAEA, INDC(NDS)-0833, 2021). A site's number counts its element's sites in the structure's order.", "Our tests had no ²H, and no ¹⁴N in a molecule. Where water or a CH₃, NH₃ or NH₄ group turns, a measured coupling is an average, and can be far smaller.", "The remaining notes are on the crystal's structure and ground state.", "In a crystal of molecules, the gap in r²SCAN+rVV10 was typically 35 to 45% narrower than by G₀W₀ in our tests."], "structure": {"cell": {"a": 5.857, "c": 4.62}, "sites": [["N", "2d", "1/3", "2/3", 0.3023], ["H", "2d", "1/3", "2/3", 0.0811], ["H", "6i", 0.2388, 0.7612, 0.3791], ["Ti", "1a", 0, 0, 0], ["F", "6i", 0.1521, 0.8479, 0.7704]], "relaxed_in": "r²SCAN+rVV10", "starting_structure": "a measured one from the Crystallography Open Database"}, "values": {"sites": {"N": {"Vzz_1e21_V_per_m2": 0.42, "asymmetry": 0.0, "Vzz_axis": "along c (towards a neighbouring H)", "isotope": "14N", "quadrupole_coupling_size_MHz": 0.208, "highest_NQR_line_MHz": 0.156}, "H1": {"Vzz_1e21_V_per_m2": 3.19, "asymmetry": 0.0, "isotope": "2H", "quadrupole_coupling_size_MHz": 0.22, "highest_NQR_line_MHz": 0.165}, "H2": {"Vzz_1e21_V_per_m2": 3.1, "asymmetry": 0.01, "isotope": "2H", "quadrupole_coupling_size_MHz": 0.214, "highest_NQR_line_MHz": 0.161}, "Ti": {"Vzz_1e21_V_per_m2": 0.67, "asymmetry": 0.0, "isotope": "49Ti", "quadrupole_coupling_size_MHz": 4.0, "highest_NQR_line_MHz": 0.856}, "F": {"Vzz_1e21_V_per_m2": 4.4, "asymmetry": 0.08}}}, "ground_state": {"method": "r²SCAN+rVV10", "program": "dft", "energy_above_hull_meV_per_atom": 0, "magnetic_order": "none"}, "notes_on_the_results": {"notes": ["By Löwdin's projections, N's p orbital along the axis of Vzz holds 1.40 electrons, and the two across it 1.41 each on average. These counts move charge from anions to cations, so they compare only between sites with like neighbours, and to about 0.03 electron. In our tests an imbalance of under 0.2 electron followed the gradient poorly."]}, "run_times": {"this_property": ["r²SCAN+rVV10 single point with electric field gradients (17 atoms, 384 k-points): 11 s on 4 vCPUs (AMD EPYC).", "r²SCAN+rVV10 single point (17 atoms, 384 k-points): 15 s on 4 vCPUs (AMD EPYC).", "Together these used 1.7 vCPU-minutes."]}}